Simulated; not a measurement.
{"formula": "Ba3Ca3As4P2", "space_group": "P-62m", "property": "spin–orbit splittings at the band edges", "method": {"name": "r²SCAN with spin–orbit coupling", "program": "dft", "known_error": "In our tests on 11 semiconductors with no atom heavier than tellurium, r²SCAN's split-off energies were typically 5% under the measured ones (in Carrier and Wei, arXiv:cond-mat/0403409), while its gaps are usually too narrow, and its spin splittings have had only one test against measurement (Sakano et al., arXiv:1205.3005)."}, "notes": ["The bands, and so the gap, were made self-consistent with spin–orbit coupling, with no atom moved."], "caution": "The crystal's structure or ground state is in some doubt; see the notes after the results.", "values": {"r²SCAN_gap_without_the_coupling_eV": 0.59, "r²SCAN_gap_with_the_coupling_eV": 0.52, "valence_top_at": "Γ", "conduction_bottom_at": "A", "valence_spin_splitting_meV": 0, "valence_spin_splitting_coefficient_α_eV_Å": 0.08, "conduction_spin_splitting_meV": 0, "conduction_spin_splitting_coefficient_α_eV_Å": "under 0.05"}, "structure": {"cell": {"a": 8.148, "c": 6.315}, "sites": [["Ba", "3f", 0.3578, 0, 0], ["Ca", "3g", 0.6937, 0, 0.5], ["As", "4h", "1/3", "2/3", 0.3065], ["P", "2e", 0, 0, 0.1889]], "relaxed_in": "r²SCAN+rVV10", "starting_structure": "a calculated one from the Open Quantum Materials Database"}, "ground_state": {"method": "r²SCAN+rVV10", "program": "dft", "energy_above_hull_meV_per_atom": 65, "magnetic_order": "none"}, "notes_on_the_results": {"notes": ["Without the coupling, neither edge is a threefold level that lies clear of the other bands, so no split-off energy is given.", "Spins at the valence edge: the band's two branches lie within 1 meV of each other. Near Γ they part by 2αk, with a linear coefficient α of 0.08 eV Å along [0 0 1] and next to nothing across it. The two branches carry next to no spin.", "Spins at the conduction edge: the band's two branches lie within 1 meV of each other. Near A they have no splitting that is linear in k, or one with a coefficient under 0.05 eV Å.", "The remaining notes are on the crystal's structure and ground state.", "At its size, the gap in r²SCAN+rVV10 is typically 20 to 40% too narrow, by our tests, and can be under half the real one."]}, "run_times": {"this_property": ["r²SCAN single point, 2 runs (12 atoms): 12 s (36 k-points) and 20 s (150 k-points) on 4 vCPUs (AMD EPYC).", "r²SCAN single point with band energies (12 atoms, 80 k-points, bands at 64 k-points): 15 s on 16 vCPUs (AMD EPYC).", "r²SCAN single point with band energies, 2 runs (12 atoms, 80 k-points): 16 s (bands at 6 k-points) and 30 s (bands at 27 k-points) on 4 vCPUs (AMD EPYC).", "r²SCAN+SOC single point with band energies (12 atoms, 80 k-points, with a search for the band edges over many further k-points): 54 s on 16 vCPUs (AMD EPYC).", "Together these used 24 vCPU-minutes."]}}